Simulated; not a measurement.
{"formula": "Ba4SnSb4", "space_group": "P4_2/nmc", "property": "band gap under pressure", "method": {"name": "r²SCAN+rVV10, from cells of slightly less and more volume with the shape and atoms relaxed, at 0 K", "program": "dft", "known_error": "In our tests of r²SCAN on nine mostly stiff crystals without moments, the gap's dE/d ln V was on average 1.0 eV from the measured one and its dE/dP 7 meV per GPa, though a soft crystal's error per GPa can be many times that."}, "notes": ["The remaining notes are on the crystal's structure and ground state.", "With spin–orbit coupling a gap in r²SCAN+rVV10 is usually too narrow, so it needn't be nearer the real one than the gap without."], "caution": "Some of these results are doubtful; see the notes after them.", "structure": {"origin_choice": 2, "cell": {"a": 10.052, "c": 7.316}, "sites": [["Ba", "8g", 0.25, 0.0156, 0.5587], ["Sn", "2a", 0.75, 0.25, 0.75], ["Sb", "8g", 0.25, 0.5144, 0.0378]], "relaxed_in": "r²SCAN+rVV10", "starting_structure": "a calculated one from the Alexandria database"}, "values": {"gap_slope_with_pressure_meV_per_GPa": -37.0, "gap_slope_with_log_volume_eV": 1.21, "least_direct_gap_slope_with_log_volume_eV": 1.21, "hydrostatic_bulk_modulus_GPa": 32.8}, "ground_state": {"method": "r²SCAN+rVV10", "program": "dft", "energy_above_hull_meV_per_atom": 16, "band_gap_eV": 0.13, "band_gap_with_spin_orbit_eV": 0.0, "magnetic_order": "none"}, "notes_on_the_results": {"notes": ["With 1% less and more volume (steps of 0.01 in ln V), and the shape and atoms relaxed, the pressure changes by +0.34 and −0.32 GPa, which is a bulk modulus of 32.8 GPa. Each 1% of volume changes a by 0.31% and c by 0.38%.", "The r²SCAN+rVV10 gap changes by −12 meV when squeezed and by +12 meV when stretched, so dE/d ln V is 1.21 eV and dE/dP is −37.0 meV per GPa.", "The gap stays direct, so the least direct gap has nearly the same slope.", "Spin–orbit coupling closes the gap in r²SCAN+rVV10, so these values, which leave it out, may be far off.", "The remaining notes are on the crystal's structure and ground state.", "In r²SCAN+rVV10, a gap as narrow as this crystal's is often half the real one, or less.", "Spin–orbit coupling takes the ground state's density of states at the Fermi level from 0.00 to 0.03 per eV per atom."]}, "run_times": {"this_property": ["r²SCAN+rVV10 relaxation in a fixed cell, 5 runs (18 atoms, 54 k-points): from 11 s (1 step) to 23 s (4 steps) on 16 vCPUs (AMD EPYC), summing to 77 s.", "r²SCAN+rVV10 single point with band energies, 2 runs (18 atoms, 45 k-points, bands at 38 k-points): 16 to 19 s each on 16 vCPUs (AMD EPYC).", "Together these used 30 vCPU-minutes."]}}